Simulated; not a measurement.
{"formula": "La4CoPd", "space_group": "C2/c", "property": "plasma frequency and Fermi velocity", "method": {"name": "r²SCAN", "program": "The DFT code and BoltzTraP2 26.3.1", "known_error": "In our tests on 28 metals, its plasma frequencies missed the measured ones by 13% in the median and were mostly too high, most of all in the magnets Fe and FeSn, at 1.7 and 2.6 times the measured."}, "notes": ["BoltzTraP2 interpolated the bands from 3430 irreducible k-points. The sums over the Fermi surface are at 300 K, without spin–orbit coupling. The plasma frequency is Drude's, unscreened. All electrons are taken to have one mean free path λ, which isn't calculated. Correlations that make electrons heavier are left out.", "These are the figures of the magnetic order that is given, and can change much with that order.", "The remaining notes are on the crystal's structure and ground state.", "r²SCAN puts the magnetic metals Cr, Fe and Co too low in energy beside many of their compounds, so one that has been made can seem unstable, most of all where that element is among its competing phases."], "caution": "The crystal's structure or ground state is in some doubt; see the notes after the results.", "values": {"plasma_frequency_eV": 2.61, "rms_fermi_velocity_1e5_m_per_s": 2.68, "resistivity_times_mean_free_path_1e-16_ohm_m2": 20.8, "lowest_plasma_frequency_eV": 2.42, "highest_plasma_frequency_eV": 2.94, "resistivity_times_mean_free_path_along_best_axis_1e-16_ohm_m2": 16.4, "resistivity_times_mean_free_path_along_worst_axis_1e-16_ohm_m2": 25.1, "spin_polarisation_of_current_percent": 3}, "structure": {"cell": {"a": 9.131, "b": 14.97, "c": 6.886, "beta": 129.4}, "sites": [["La", "8f", 0.1793, 0.2039, 0.1747], ["La", "8f", 0.2526, 0.4534, 0.2769], ["Co", "4e", 0, 0.0824, 0.25], ["Pd", "4e", 0, 0.611, 0.25]], "relaxed_in": "r²SCAN", "starting_structure": "a calculated one from the Alexandria database"}, "ground_state": {"method": "r²SCAN", "program": "dft", "energy_above_hull_meV_per_atom": 77, "magnetic_order": "ferromagnetic", "kind_of_order_is_decided_in_this_method": false}, "notes_on_the_results": {"notes": ["The plasma frequency is 2.94 eV normal to the ab plane, 2.44 along a and 2.42 along b, with a root mean square of 2.61.", "The resistivity times λ is 16.4 × 10⁻¹⁶ Ω m² at 5° from the normal to the ab plane, 23.1 at 5° from a and 25.1 along b, with a harmonic mean of 20.8.", "The mean plasma frequency is 1.87 eV for the majority spin and 1.82 eV for the minority spin, which add in squares. In these sums the two spins have 0.55 and 0.55 states per eV and atom, with root-mean-square velocities of 2.72 and 2.65 × 10⁵ m/s. With one relaxation time, the current's spin polarisation is 3%, in favour of the majority spin.", "The remaining notes are on the crystal's structure and ground state.", "DFT often gives a metal weak moments that the real one lacks, so this one's may not be real."]}, "run_times": {"this_property": ["r²SCAN single point with band energies, 17 runs (12 atoms, 245 k-points, spin-polarised): from 54 s (bands at 65 k-points) to 5.0 min (bands at 393 k-points) on 16 vCPUs, summing to 58 min.", "BoltzTraP2, band interpolation and Boltzmann transport, 4 runs (12 atoms): from 4 s (18 bands, 160 irreducible k-points) to 9 s (20 bands, 1,178 irreducible k-points) on 4 vCPUs (AMD EPYC), summing to 27 s.", "BoltzTraP2, band interpolation and Boltzmann transport (12 atoms, 20 bands, 3,430 irreducible k-points): 35 s on 32 vCPUs (AMD EPYC).", "Together these used 16 vCPU-hours."]}}